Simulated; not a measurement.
{"formula": "SrPd3Ge", "space_group": "Imma", "property": "relaxed structure and formation energy", "method": {"name": "r²SCAN", "program": "dft", "known_error": "On alloys and other crystals with few anions or none in our tests, it missed measured formation enthalpies by 0.05 eV per atom and volumes by 1.5% on average. Its competing phases and elements may have used any of our builds. Put on one zero, their energies agreed within 0.13 meV per atom in nine of ten, but about one magnetic run in fifty ended in another state."}, "notes": ["A learned potential took the relaxation's first steps, and DFT finished it. No distortion of lower symmetry was looked for, except any that an order of spins or orbitals brings, so the crystal may be unstable against one.", "The hull is built from a list of measured and predicted phases of these elements, in the same method. Most of those were relaxed by a learned potential and then loosely by DFT, which in a few left the potential's cell as it was.", "In our tests the cohesive energies of 22 transition metals missed by 0.4 eV per atom on average, and a compound carries its elements' errors in proportion.", "The states at the Fermi level are averaged over about 0.1 eV.", "A label such as Pd1 counts that element's sites, in the structure's order.", "The formation energy is relative to fcc Sr (ferromagnetic in r²SCAN, unlike the real metal; the moments lower that metal by about 8 meV per Sr atom), fcc Pd (ferromagnetic in r²SCAN, unlike the real metal; the moments lower that metal by about 10 meV per Pd atom) and diamond Ge."], "values": {"formation_energy_eV_per_atom": -0.641, "energy_above_hull_meV_per_atom": 54, "cohesive_energy_eV_per_atom": 4.24, "band_gap_eV": 0.0, "states_at_fermi_level_per_eV_per_atom": 0.4, "unenhanced_sommerfeld_coefficient_mJ_per_K2_per_mol_of_atoms": 0.94, "density_g_per_cm3": 7.66, "volume_Å3_per_atom": 20.78, "magnetic_order": "none", "dimensions_of_bonding": 3, "is_polar": false, "nearest_neighbours_Å": {"Pd–Ge": 2.48, "Sr–Pd": 3.12}, "neighbours": {"Sr": "11 Pd at 3.12 to 3.46 Å", "Pd1": "2 Ge at 2.48 Å, 4 Pd at 2.72 Å and 3 Sr (2 at 3.12 and 1 at 3.38 Å)", "Pd2": "2 Ge at 2.48 Å, 4 Pd (2 at 2.72 and 2 at 2.82 Å) and 4 Sr (2 at 3.29 and 2 at 3.46 Å)", "Ge": "6 Pd at 2.48 Å"}, "shortest_distances_of_other_pairs_Å": {"Sr–Ge": 3.63}, "lowest_mixture_of_other_formulas": [{"formula": "Sr2Pd6Ge", "space_group": "Fm-3m", "share_of_atoms": 0.36, "formation_energy_eV_per_atom": -0.634, "structure_is_by_analogy": true}, {"formula": "SrPd5Ge2", "space_group": "Immm", "share_of_atoms": 0.32, "formation_energy_eV_per_atom": -0.626, "structure_is_from": "Alexandria"}, {"formula": "SrPd2Ge", "space_group": "Pnma", "share_of_atoms": 0.32, "formation_energy_eV_per_atom": -0.728, "structure_is_from": "Alexandria"}], "energy_above_that_mixture_meV_per_atom": 20}, "structure": {"cell": {"a": 5.638, "b": 9.077, "c": 8.122}, "sites": [["Sr", "4e", 0, 0.25, 0.4595], ["Pd", "4e", 0, 0.25, 0.8753], ["Pd", "8g", 0.25, 0.519, 0.25], ["Ge", "4a", 0, 0, 0]], "relaxed_in": "r²SCAN", "before_relaxation": {"source": "a calculated one from the Alexandria database", "space_group": "Imma", "cell": {"a": 5.709, "b": 9.173, "c": 8.155}, "sites": [["Sr", "4e", 0, 0.25, 0.4611], ["Pd", "4e", 0, 0.25, 0.8753], ["Pd", "8g", 0.25, 0.5179, 0.25], ["Ge", "4a", 0, 0, 0]]}}, "notes_on_the_results": {"notes": ["The crystal lies 54 meV per atom above another structure of this formula, one built by analogy with a form of SrPd₃P, in space group I4_1md. That structure has a formation energy of −0.696 eV per atom and 19.8 Å³ per atom, and is listed with 40 atoms in its primitive cell. On its own mesh of k-points, that structure's gap is zero in r²SCAN.", "The relaxed crystal is itself among the listed phases, one from Alexandria.", "No lower state came from starting with parallel spins."]}, "run_times": {"relaxation_and_ground_state": ["The learned potential PET-MAD, first guess at the structure, which DFT may not use (10 atoms): 9 s on 4 vCPUs (Intel Xeon).", "r²SCAN single point, 5 runs (10 atoms): from 7 s (192 k-points, light settings) to 27 s (500 k-points) on 4 vCPUs, summing to 81 s.", "r²SCAN relaxation (10 atoms, 180 k-points, 5 steps): 37 s on 4 vCPUs (Intel Xeon Platinum 8488C).", "r²SCAN relaxation (10 atoms, 500 k-points, 4 steps): 15 s on 16 vCPUs (AMD EPYC).", "r²SCAN single point with band energies (10 atoms, 256 k-points, bands at 182 k-points): 27 s on 4 vCPUs (Intel Xeon 6975P-C).", "Together these used 14 vCPU-minutes."]}}